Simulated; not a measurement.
{"series": "Responses to fields and strains: AlN with 8 X on cation sites, in a cell of 48 formula units, with the dopants filling whole columns along c, stress-free", "what_changes": "the element X", "about": "These values are gathered from the members' own records, and the series may have further members that aren't given here. A pair of members is compared in the methods that have both. The methods disagree on it if two put it in opposite orders, each by more than any stated margin, and it's otherwise too close to tell if one is within that margin. Signs are counted likewise. A percentage is null where the mean size is within the margin. Agreement between methods doesn't show that they're right.", "quantities": [{"quantity": "the wurtzite phase's static permittivity along c", "methods_and_checks": ["DFT, for one domain at 0 K, from structures that the learned potential PET-MAD proposed. Each functional has its own relaxations. Against measurements, the static permittivity of stress-free cells in r²SCAN+rVV10 had errors of −35 to +15% (9 values) in AlN and its alloys."], "members": [{"member": "Sc", "r²SCAN+rVV10": 10.99, "r²SCAN": 11.03, "PBEsol": 11.7, "LDA": 11.44, "HSE06": 10.93}, {"member": "B", "r²SCAN+rVV10": 9.72, "r²SCAN": 9.75, "PBEsol": 10.3, "LDA": 10.0, "HSE06": 9.61}, {"member": "Y", "r²SCAN+rVV10": 11.01, "r²SCAN": 11.09, "PBEsol": 11.8, "LDA": 11.5, "HSE06": 11.06}, {"member": "La", "r²SCAN+rVV10": 11.98, "r²SCAN": 12.08, "PBEsol": 12.84, "LDA": 12.54, "HSE06": 11.77}, {"member": "In", "r²SCAN+rVV10": 9.89, "r²SCAN": 9.93, "PBEsol": 10.53, "LDA": 10.21, "HSE06": 9.78}], "agreement": {"margin": 0.05, "all methods": {"on_each_member's_sign": {"agree": 5, "disagree": 0}, "on_each_pair's_order": {"agree": 9, "disagree": 0, "too_close_to_tell": 1}}, "r²SCAN against r²SCAN+rVV10": {"on_each_member's_sign": {"agree": 5, "disagree": 0}, "on_each_pair's_order": {"agree": 9, "disagree": 0, "too_close_to_tell": 1}, "mean_difference": 0.058, "mean_absolute_difference_as_percent_of_the_mean_size": 0.5, "mean_absolute_difference_in_changes_between_members_as_percent_of_their_mean_size": 3.2}, "PBEsol against r²SCAN+rVV10": {"on_each_member's_sign": {"agree": 5, "disagree": 0}, "on_each_pair's_order": {"agree": 9, "disagree": 0, "too_close_to_tell": 1}, "mean_difference": 0.716, "mean_absolute_difference_as_percent_of_the_mean_size": 6.7, "mean_absolute_difference_in_changes_between_members_as_percent_of_their_mean_size": 12.6}, "LDA against r²SCAN+rVV10": {"on_each_member's_sign": {"agree": 5, "disagree": 0}, "on_each_pair's_order": {"agree": 9, "disagree": 0, "too_close_to_tell": 1}, "mean_difference": 0.42, "mean_absolute_difference_as_percent_of_the_mean_size": 3.9, "mean_absolute_difference_in_changes_between_members_as_percent_of_their_mean_size": 12.9}, "HSE06 against r²SCAN+rVV10": {"on_each_member's_sign": {"agree": 5, "disagree": 0}, "on_each_pair's_order": {"agree": 9, "disagree": 0, "too_close_to_tell": 1}, "mean_difference": -0.088, "mean_absolute_difference_as_percent_of_the_mean_size": 1.0, "mean_absolute_difference_in_changes_between_members_as_percent_of_their_mean_size": 10.1}}}, {"quantity": "the wurtzite phase's e33, in C/m²", "methods_and_checks": ["DFT, for one domain at 0 K, from structures that the learned potential PET-MAD proposed. Each functional has its own relaxations. Against measurements, the constants e of stress-free cells in r²SCAN+rVV10 had errors of −13 to +24% (14 values) in AlN and its alloys."], "members": [{"member": "Sc", "r²SCAN+rVV10": 2.0, "r²SCAN": 1.95, "PBEsol": 2.09, "LDA": 2.18, "HSE06": 2.03}, {"member": "B", "r²SCAN+rVV10": 1.42, "r²SCAN": 1.36, "PBEsol": 1.61, "LDA": 1.68, "HSE06": 1.52}, {"member": "Y", "r²SCAN+rVV10": 1.69, "r²SCAN": 1.65, "PBEsol": 1.82, "LDA": 1.88, "HSE06": 1.73}, {"member": "La", "r²SCAN+rVV10": 0.9, "r²SCAN": 0.86, "PBEsol": 1.02, "LDA": 1.05, "HSE06": 0.93}, {"member": "In", "r²SCAN+rVV10": 1.44, "r²SCAN": 1.39, "PBEsol": 1.46, "LDA": 1.51, "HSE06": 1.43}], "agreement": {"margin": 0.015, "all methods": {"on_each_member's_sign": {"agree": 5, "disagree": 0}, "on_each_pair's_order": {"agree": 9, "disagree": 1}}, "r²SCAN against r²SCAN+rVV10": {"on_each_member's_sign": {"agree": 5, "disagree": 0}, "on_each_pair's_order": {"agree": 10, "disagree": 0}, "mean_difference": -0.048, "mean_absolute_difference_as_percent_of_the_mean_size": 3.2, "mean_absolute_difference_in_changes_between_members_as_percent_of_their_mean_size": 2.0}, "PBEsol against r²SCAN+rVV10": {"on_each_member's_sign": {"agree": 5, "disagree": 0}, "on_each_pair's_order": {"agree": 9, "disagree": 1}, "mean_difference": 0.11, "mean_absolute_difference_as_percent_of_the_mean_size": 7.4, "mean_absolute_difference_in_changes_between_members_as_percent_of_their_mean_size": 15.4}, "LDA against r²SCAN+rVV10": {"on_each_member's_sign": {"agree": 5, "disagree": 0}, "on_each_pair's_order": {"agree": 9, "disagree": 1}, "mean_difference": 0.17, "mean_absolute_difference_as_percent_of_the_mean_size": 11.4, "mean_absolute_difference_in_changes_between_members_as_percent_of_their_mean_size": 17.0}, "HSE06 against r²SCAN+rVV10": {"on_each_member's_sign": {"agree": 5, "disagree": 0}, "on_each_pair's_order": {"agree": 9, "disagree": 1}, "mean_difference": 0.038, "mean_absolute_difference_as_percent_of_the_mean_size": 2.8, "mean_absolute_difference_in_changes_between_members_as_percent_of_their_mean_size": 9.3}}}, {"quantity": "the wurtzite phase's d33 with its plane clamped, in pm/V", "methods_and_checks": ["DFT, for one domain at 0 K, from structures that the learned potential PET-MAD proposed. Each functional has its own relaxations. Against measurements, the constants d of stress-free cells in r²SCAN+rVV10 had errors of −22 to +28% (9 values) in AlN and its alloys."], "members": [{"member": "Sc", "r²SCAN+rVV10": 6.7, "r²SCAN": 6.49, "PBEsol": 7.66, "LDA": 7.71, "HSE06": 6.85}, {"member": "B", "r²SCAN+rVV10": 3.66, "r²SCAN": 3.52, "PBEsol": 4.43, "LDA": 4.41, "HSE06": 3.89}, {"member": "Y", "r²SCAN+rVV10": 5.22, "r²SCAN": 5.11, "PBEsol": 6.2, "LDA": 6.07, "HSE06": 5.45}, {"member": "La", "r²SCAN+rVV10": 2.46, "r²SCAN": 2.38, "PBEsol": 3.0, "LDA": 2.93, "HSE06": 2.55}, {"member": "In", "r²SCAN+rVV10": 4.0, "r²SCAN": 3.87, "PBEsol": 4.33, "LDA": 4.28, "HSE06": 3.97}], "agreement": {"margin": 0.05, "all methods": {"on_each_member's_sign": {"agree": 5, "disagree": 0}, "on_each_pair's_order": {"agree": 9, "disagree": 1}}, "r²SCAN against r²SCAN+rVV10": {"on_each_member's_sign": {"agree": 5, "disagree": 0}, "on_each_pair's_order": {"agree": 10, "disagree": 0}, "mean_difference": -0.134, "mean_absolute_difference_as_percent_of_the_mean_size": 3.0, "mean_absolute_difference_in_changes_between_members_as_percent_of_their_mean_size": 2.9}, "PBEsol against r²SCAN+rVV10": {"on_each_member's_sign": {"agree": 5, "disagree": 0}, "on_each_pair's_order": {"agree": 9, "disagree": 1}, "mean_difference": 0.716, "mean_absolute_difference_as_percent_of_the_mean_size": 16.2, "mean_absolute_difference_in_changes_between_members_as_percent_of_their_mean_size": 17.1}, "LDA against r²SCAN+rVV10": {"on_each_member's_sign": {"agree": 5, "disagree": 0}, "on_each_pair's_order": {"agree": 9, "disagree": 1}, "mean_difference": 0.672, "mean_absolute_difference_as_percent_of_the_mean_size": 15.2, "mean_absolute_difference_in_changes_between_members_as_percent_of_their_mean_size": 18.3}, "HSE06 against r²SCAN+rVV10": {"on_each_member's_sign": {"agree": 5, "disagree": 0}, "on_each_pair's_order": {"agree": 10, "disagree": 0}, "mean_difference": 0.134, "mean_absolute_difference_as_percent_of_the_mean_size": 3.3, "mean_absolute_difference_in_changes_between_members_as_percent_of_their_mean_size": 6.6}}}, {"quantity": "the wurtzite phase's thickness coupling kt², in %", "methods_and_checks": ["DFT, for one domain at 0 K, from structures that the learned potential PET-MAD proposed. Each functional has its own relaxations. Against measurements, the coupling of stress-free cells in r²SCAN+rVV10 had errors of −4 to +94% (7 values) in AlN and its alloys."], "members": [{"member": "Sc", "r²SCAN+rVV10": 12.1, "r²SCAN": 11.4, "PBEsol": 13.4, "LDA": 14.2, "HSE06": 12.5}, {"member": "B", "r²SCAN+rVV10": 5.7, "r²SCAN": 5.3, "PBEsol": 7.2, "LDA": 7.7, "HSE06": 6.5}, {"member": "Y", "r²SCAN+rVV10": 8.3, "r²SCAN": 7.9, "PBEsol": 9.7, "LDA": 10.1, "HSE06": 8.8}, {"member": "La", "r²SCAN+rVV10": 2.0, "r²SCAN": 1.9, "PBEsol": 2.6, "LDA": 2.7, "HSE06": 2.2}, {"member": "In", "r²SCAN+rVV10": 6.2, "r²SCAN": 5.8, "PBEsol": 6.3, "LDA": 6.7, "HSE06": 6.1}], "agreement": {"margin": 0.15, "all methods": {"on_each_member's_sign": {"agree": 5, "disagree": 0}, "on_each_pair's_order": {"agree": 9, "disagree": 1}}, "r²SCAN against r²SCAN+rVV10": {"on_each_member's_sign": {"agree": 5, "disagree": 0}, "on_each_pair's_order": {"agree": 10, "disagree": 0}, "mean_difference": -0.4, "mean_absolute_difference_as_percent_of_the_mean_size": 5.8, "mean_absolute_difference_in_changes_between_members_as_percent_of_their_mean_size": 5.3}, "PBEsol against r²SCAN+rVV10": {"on_each_member's_sign": {"agree": 5, "disagree": 0}, "on_each_pair's_order": {"agree": 9, "disagree": 1}, "mean_difference": 0.98, "mean_absolute_difference_as_percent_of_the_mean_size": 14.3, "mean_absolute_difference_in_changes_between_members_as_percent_of_their_mean_size": 15.8}, "LDA against r²SCAN+rVV10": {"on_each_member's_sign": {"agree": 5, "disagree": 0}, "on_each_pair's_order": {"agree": 9, "disagree": 1}, "mean_difference": 1.42, "mean_absolute_difference_as_percent_of_the_mean_size": 20.7, "mean_absolute_difference_in_changes_between_members_as_percent_of_their_mean_size": 19.7}, "HSE06 against r²SCAN+rVV10": {"on_each_member's_sign": {"agree": 5, "disagree": 0}, "on_each_pair's_order": {"agree": 9, "disagree": 1}, "mean_difference": 0.36, "mean_absolute_difference_as_percent_of_the_mean_size": 5.8, "mean_absolute_difference_in_changes_between_members_as_percent_of_their_mean_size": 9.2}}}, {"quantity": "the wurtzite phase's C33, in GPa", "methods_and_checks": ["DFT, for one domain at 0 K, from structures that the learned potential PET-MAD proposed. Each functional has its own relaxations. Against measurements, the stiffness of stress-free cells in r²SCAN+rVV10 had errors of −16 to +14% (19 values) in AlN and its alloys."], "members": [{"member": "Sc", "r²SCAN+rVV10": 299.0, "r²SCAN": 300.0, "PBEsol": 272.0, "LDA": 283.0, "HSE06": 296.0}, {"member": "B", "r²SCAN+rVV10": 388.0, "r²SCAN": 387.0, "PBEsol": 363.0, "LDA": 380.0, "HSE06": 389.0}, {"member": "Y", "r²SCAN+rVV10": 324.0, "r²SCAN": 322.0, "PBEsol": 294.0, "LDA": 309.0, "HSE06": 318.0}, {"member": "La", "r²SCAN+rVV10": 365.0, "r²SCAN": 361.0, "PBEsol": 340.0, "LDA": 359.0, "HSE06": 363.0}, {"member": "In", "r²SCAN+rVV10": 360.0, "r²SCAN": 359.0, "PBEsol": 337.0, "LDA": 354.0, "HSE06": 360.0}], "agreement": {"margin": 1.5, "all methods": {"on_each_member's_sign": {"agree": 5, "disagree": 0}, "on_each_pair's_order": {"agree": 10, "disagree": 0}}, "r²SCAN against r²SCAN+rVV10": {"on_each_member's_sign": {"agree": 5, "disagree": 0}, "on_each_pair's_order": {"agree": 10, "disagree": 0}, "mean_difference": -1.4, "mean_absolute_difference_as_percent_of_the_mean_size": 0.5, "mean_absolute_difference_in_changes_between_members_as_percent_of_their_mean_size": 5.0}, "PBEsol against r²SCAN+rVV10": {"on_each_member's_sign": {"agree": 5, "disagree": 0}, "on_each_pair's_order": {"agree": 10, "disagree": 0}, "mean_difference": -26.0, "mean_absolute_difference_as_percent_of_the_mean_size": 7.5, "mean_absolute_difference_in_changes_between_members_as_percent_of_their_mean_size": 7.3}, "LDA against r²SCAN+rVV10": {"on_each_member's_sign": {"agree": 5, "disagree": 0}, "on_each_pair's_order": {"agree": 10, "disagree": 0}, "mean_difference": -10.2, "mean_absolute_difference_as_percent_of_the_mean_size": 2.9, "mean_absolute_difference_in_changes_between_members_as_percent_of_their_mean_size": 13.2}, "HSE06 against r²SCAN+rVV10": {"on_each_member's_sign": {"agree": 5, "disagree": 0}, "on_each_pair's_order": {"agree": 10, "disagree": 0}, "mean_difference": -2.0, "mean_absolute_difference_as_percent_of_the_mean_size": 0.7, "mean_absolute_difference_in_changes_between_members_as_percent_of_their_mean_size": 7.8}}}]}